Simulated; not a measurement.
{"formula": "Y3RuSi3", "space_group": "Pnma", "property": "electric field gradients and quadrupole couplings", "method": {"name": "r²SCAN", "program": "dft", "known_error": "In our tests on 74 crystals, 83 quadrupole couplings of various elements lay typically 10% from the measured ones, and within 25% four times in five, though small ones can be far off."}, "notes": ["The gradients are for atoms at rest. Vzz is the tensor's principal value of largest size. A coupling is the size of eQVzz/h, for the isotope's tabulated quadrupole moment Q (Stone, IAEA, INDC(NDS)-0833, 2021). A site's number counts its element's sites in the structure's order."], "caution": "Some of these results are doubtful; see the notes after them.", "values": {"sites": {"Y1": {"Vzz_1e21_V_per_m2": -2.88, "asymmetry": 0.42}, "Y2": {"Vzz_1e21_V_per_m2": -3.62, "asymmetry": 0.85}, "Y3": {"Vzz_1e21_V_per_m2": 3.16, "asymmetry": 0.19}, "Ru": {"Vzz_1e21_V_per_m2": -1.72, "asymmetry": 0.82, "Vzz_axis": "at 65° to its shortest bond (to Si)", "isotope": "101Ru", "quadrupole_coupling_size_MHz": 19.1, "highest_NQR_line_MHz": 5.2}, "Si1": {"Vzz_1e21_V_per_m2": 3.14, "asymmetry": 0.48}, "Si2": {"Vzz_1e21_V_per_m2": 3.33, "asymmetry": 0.31}, "Si3": {"Vzz_1e21_V_per_m2": 3.59, "asymmetry": 0.89}}}, "structure": {"cell": {"a": 12.417, "b": 4.202, "c": 10.714}, "sites": [["Y", "4c", 0.0227, 0.25, 0.1182], ["Y", "4c", 0.1046, 0.25, 0.4199], ["Y", "4c", 0.3008, 0.25, 0.1641], ["Ru", "4c", 0.1821, 0.25, 0.8883], ["Si", "4c", 0.0421, 0.25, 0.7032], ["Si", "4c", 0.3207, 0.25, 0.5064], ["Si", "4c", 0.3416, 0.25, 0.7485]], "relaxed_in": "r²SCAN", "starting_structure": "a guess, made by putting other elements into another crystal's structure, and relaxing or resizing it with learned potentials"}, "ground_state": {"method": "r²SCAN", "program": "dft", "energy_above_hull_meV_per_atom": 37, "magnetic_order": "none"}, "notes_on_the_results": {"notes": ["By Löwdin's projections, Ru's d orbitals hold 7.47 electrons, and dxy + dx²−y² − (dxz + dyz)/2 − dz² is +0.04, with z along the axis of Vzz. These counts move charge from anions to cations, so they compare only between sites with like neighbours, and to about 0.03 electron. A positive imbalance makes Vzz more positive, but uneven p orbitals, which aren't counted, often outweigh it.", "At Y1, Y2, Y3, Si1, Si2 and Si3, a coarser mesh of k-points may change the gradient by up to a quarter, or by 0.04 × 10²¹ V/m² where it is small.", "Where the asymmetry is near 1, Vzz's sign and axis say little.", "The remaining notes are on the crystal's structure and ground state.", "The crystal lies 37 meV per atom above another structure of this formula, one from Alexandria in space group C2/m."]}, "run_times": {"this_property": ["r²SCAN single point with electric field gradients, 2 runs (28 atoms): 12 s (192 k-points) and 49 s (96 k-points) on 16 vCPUs.", "r²SCAN single point (28 atoms, 162 k-points): 17 s on 16 vCPUs (AMD EPYC).", "Together these used 21 vCPU-minutes."]}}